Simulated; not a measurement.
{"formula": "Na5Pr4Si4O16F", "space_group": "I-4", "property": "point defect", "of": {"defect": "O vacancy", "site": ["O", "8g", 0.2018, 0.7715, 0.0493]}, "method": {"name": "DD-RSH-CAM supercell at one k-point, with the atoms held where r²SCAN left them after a search in PBEsol, and corrected for its size", "program": "VASP 6.6.1, with our DFT code for the band gap and the permittivities, and pydefect 0.10.1 for the correction", "known_error": "Seven anion vacancies' levels were 0.2 eV from measured ones on average."}, "notes": ["Only the nearest neighbours are listed, so longer bonds may be left out.", "In our tests on nine oxides of Zn, Cd or main-group metals, DD-RSH-CAM's gap was always wider than the measured one, by 0.7 eV on average. So this gap may be too wide, and levels may lie nearer one edge or both than is given.", "The remaining notes are on the crystal's structure and ground state.", "Pr is calculated as trivalent, with its 4f electrons held in the core, so their moment and levels are left out. Its PAW file is pslibrary's, regenerated with an added f projector that was set by agreement with VASP.", "Pr's filled 4f level can really lie above the anions' bands, and narrow the gap greatly.", "The gap in r²SCAN is usually too narrow, unless a real 4f level lies inside it."], "caution": "Some of these results are doubtful; see the notes after them.", "structure": {"cell": {"a": 12.019, "c": 5.495}, "sites": [["Na", "2a", 0, 0, 0], ["Na", "8g", 0.0885, 0.3947, 0.4839], ["Pr", "8g", 0.1177, 0.8155, 0.48], ["Si", "8g", 0.1008, 0.2478, 0.991], ["O", "8g", 0.0371, 0.2183, 0.7378], ["O", "8g", 0.0452, 0.1832, 0.22], ["O", "8g", 0.1052, 0.3825, 0.0333], ["O", "8g", 0.2018, 0.7715, 0.0493], ["F", "2b", 0, 0, 0.5]], "relaxed_in": "r²SCAN", "starting_structure": "a calculated one from the Materials Project"}, "values": {"host_band_gap_eV": 8.34, "stable_charges": [2, 0], "further_charges_may_be_stable": true, "transition_levels": [{"charges": "+2/0", "above_valence_band_eV": 5.26, "below_conduction_band_eV": 3.08}]}, "ground_state": {"method": "r²SCAN", "program": "our DFT code", "energy_above_hull_meV_per_atom": 0, "magnetic_order_without_4f_moments": "none"}, "notes_on_the_results": {"notes": ["Charges from +2 to 0 were calculated, in a supercell of 90 atoms whose images lie 11.8 Å apart. There, at one mean-value k-point, away from Γ, VASP relaxed eight defect structures with PBEsol, and then, with r²SCAN, the best at each charge that the defect held. A relaxation stops, often at its first step in the second functional, once it is predicted to gain under 4 meV more in the first or 8 meV in the second, and that gain is counted. One that runs out of steps may have up to 50 meV left. The size correction (after Kumagai and Oba) uses a static permittivity of 10.5 to 16.8 by axis. Of three sites it is on the one that is lowest at a charge of +2, by 0.02 and 1.52 eV in PBEsol. Its other charges were started only there, and on another site its levels may differ. Of the four sites that O has, only three were calculated.", "VASP then ran DD-RSH-CAM on three of the defect's structures and on the perfect cell, with the atoms held. Those are the states that were stable in r²SCAN or might become so, and the hybrid hasn't tested any other charge. The valence-band top is the perfect cell's highest level, moved by r²SCAN's step from its k-point to the true top, and the gap of 8.3 eV is DD-RSH-CAM's by our DFT code. The 4f electrons of Pr are held in the core, so any band edge, level or trapping that they would bring is left out. DD-RSH-CAM's share of exact exchange falls from 100% at short range to 33% at long range, which is the inverse of the crystal's electronic permittivity, and is half way between at 0.4 Å.", "As the Fermi level rises through the gap, the defect's charge goes from +2 to 0. (+2/0) lies 5.26 eV above the valence-band top and 3.08 eV below the conduction-band bottom. It takes more than one electron at once (negative U), and there the charge +1 lies 0.29 eV higher. No negative state was found to be stable in the gap.", "Counting from the valence-band top, the study from r²SCAN's energies, in HSE06's gap of 6.2 eV, has (+2/0) at 3.70 eV. That puts (+2/0) 2.54 eV below HSE06's conduction-band bottom.", "At a charge of +2, one Si atom nearby moves 1.2 Å away from the site, and then has 4 O at 1.61 to 1.78 Å. At a charge of 0, its nearest Si (at first 1.65 Å away) moves about 0.1 Å inwards.", "At a charge of +2, DD-RSH-CAM leaves a force of 1.1 eV/Å, net of any in the perfect cell, on an atom, so that state might gain up to some tenths of an eV by relaxing.", "No run was made at a negative charge, since the search stops where PBEsol shows no level of the defect's own for more electrons, so such a state isn't ruled out.", "The study in r²SCAN has these doubts, which the hybrid hasn't tested. With the Fermi level at the valence-band top, F on O's site and a distant vacancy of F together cost 0.6 eV less, so there this vacancy may turn into such a pair."]}, "run_times": {"this_property": ["Our DFT code, r²SCAN DFPT permittivity and Born charges with their ground state (30 atoms, 24 k-points): 2.5 min on 16 vCPUs (Intel Xeon).", "Our DFT code, RPA@r²SCAN dielectric matrix at one q-point with its ground state (30 atoms, 3 k-points, 1,656 empty bands, 150 eV screening cutoff): 2.0 min on 16 vCPUs (Intel Xeon).", "Our DFT code, DD-RSH-CAM single point (30 atoms, 24 k-points): 2.2 min on 16 vCPUs (Intel Xeon).", "Our DFT code, DD-RSH-CAM's screened stand-in single point with band energies (30 atoms, 24 k-points, bands at 1 k-point): 2.9 min on 16 vCPUs (Intel Xeon).", "Our DFT code, r²SCAN single point (30 atoms, 24 k-points): 25 s on 4 vCPUs (Intel Xeon).", "Our DFT code, HSE06 single point with band energies (30 atoms, 24 k-points, bands at 1 k-point): 79 s on 16 vCPUs (AMD EPYC).", "Our DFT code, r²SCAN single point with band energies (30 atoms, 81 k-points, bands at 4 k-points): 14 s on 16 vCPUs (Intel Xeon).", "Our DFT code, r²SCAN DFPT Γ-point phonons, permittivity and Born charges with their ground state (30 atoms, 24 k-points): 25 min on 16 vCPUs (Intel Xeon).", "pydefect, finite-size charge corrections, 10 runs: 1 to 3 s each on 4 vCPUs (AMD EPYC), summing to 22 s.", "Its runs, timed or not, include those on the perfect crystal, and the semilocal search for the defect's structures."]}}